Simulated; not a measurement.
{"formula": "HfIrAl", "space_group": "Cmcm", "property": "optical response and colour of a metal", "method": {"name": "r²SCAN", "program": "dft", "known_error": "In our tests on 21 metals, its reflectance near 633 nm missed the measured one by 4 percentage points in the median, but by 19 to 28 in copper, TiN and AuAl₂, and in an earlier test by 38 in VN."}, "notes": ["The spectrum is that of independent particles, without local fields or spin–orbit coupling. The free electrons' damping isn't calculated, but taken as 0.1 eV. The transitions between bands are smeared by 0.1 eV, and their lifetimes, which would smooth peaks and dips, are left out.", "A reflectance is a flat surface's at normal incidence, and the colour is that of its mirror reflection in daylight. They and ε are means over polarisations. The film is free-standing and has that mean ε, and the sunlight is AM1.5G. The sphere is far smaller than the wavelength, and a value for a range is a mean over photon energy. The dip is the lowest clear local minimum from 390 to 750 nm, and its place is only rough.", "The lowest plasmon is taken as the first energy at which ε₁ rises through zero with an ε₂ under 2, or under 5 if that zero is sharp. The strongest peak of energy loss can lie far higher. Over 8 eV ε₁ often grazes zero, so the plasmon can be many eV wide, and another zero could have counted. Its energy hasn't been tested against measurement."], "caution": "The crystal's structure or ground state is in some doubt; see the notes after the results.", "values": {"unscreened_plasma_energy_of_free_electrons_eV": 4.23, "least_unscreened_plasma_energy_over_polarisations_eV": 3.92, "polarisation_of_plasmon_and_onset": "along a", "lowest_plasmon_eV": 19.03, "interband_onset_eV": null, "reflectance_percent": {"450 nm": 41, "550 nm": 44, "633 nm": 47, "650 nm": 47}, "permittivity_at_633_nm": {"ε1": 2.3, "ε2": 15}, "dip_in_reflectance": {"wavelength_nm": 420, "reflectance_percent": 39}, "interband_ε2": {"0.5 eV": 54, "0.75 eV": 57, "1 eV": 28, "1.25 eV": 15, "1.5 eV": 15, "2 eV": 15, "3 eV": 11, "5 eV": 11}, "colour_CIELAB": {"L*": 72, "a*": 1, "b*": 4, "C*": 4}, "sunlight_absorbed_by_an_opaque_piece_percent": 47, "daylight_through_a_10_nm_film_percent": 31, "width_of_hyperbolic_range_eV": 0.0, "absorption_of_a_small_sphere_in_water_um2_per_um3": {"400 to 700 nm": 15, "700 to 1350 nm": 7.4}, "mean_interband_ε2_from_800_to_2500_nm": 33}, "structure": {"cell": {"a": 4.173, "b": 9.372, "c": 5.214}, "sites": [["Hf", "4c", 0, 0.2899, 0.25], ["Ir", "4c", 0, 0.5957, 0.25], ["Al", "4a", 0, 0, 0]], "relaxed_in": "r²SCAN", "starting_structure": "a calculated one from the Alexandria database"}, "ground_state": {"method": "r²SCAN", "program": "dft", "energy_above_hull_meV_per_atom": 15, "magnetic_order": "none"}, "notes_on_the_results": {"notes": ["The free electrons' plasma energy is 4.23 eV (4.6 along a, 4.1 along b and 3.9 along c). The plasmon is given for light polarised along a, where the crystal conducts best. That polarisation's ε₁ first rises through zero at 1.63 eV, but with an ε₂ of 12 that is too damped to count as a plasmon. The lowest zero that is sharp, or has little loss, is the plasmon at 19.03 eV.", "Up to 8 eV, the mean ε₂ of the transitions between bands has local peaks of 64 at 0.6 eV and 15 at 3.7 eV. For light polarised along a, the ε₂ of the transitions between bands is already over 1 at 0.3 eV, the lowest energy that is looked at, so no onset is given. A clear window, in which it stays under 1 just above the plasmon, is looked for only where the plasmon lies under 5 eV.", "At 633 nm, depending on the polarisation, it reflects 43% along a, 47% along b and 50% along c, a contrast of 8 points by the unrounded values.", "The absorption of a small sphere of it in water has no strong, clear peak between 0.5 and 5 eV, but rises to 43 μm² per μm³ by 5 eV. The sphere's plasmon needs ε₁ near −3.5 and a small ε₂.", "From 5.82 eV to 7.16 eV, ε₁ is negative for one polarisation and positive for another, and that is the widest of several such stretches. But to count as hyperbolic it has to be larger in size than ε₂ in both, and no such range is 0.05 eV wide. Within that stretch it comes nearest at 6.90 eV, where ε is −2.7 + 9.4i along a, 2.5 + 8.5i along b and −2.6 + 10i along c.", "The remaining notes are on the crystal's structure and ground state.", "The crystal lies 15 meV per atom above another structure of this formula, one from OQMD in space group Pnma."]}, "run_times": {"this_property": ["r²SCAN single point with independent-particle optics (6 atoms, 672 k-points, 336-point k-mesh for the optics, 99 bands, k·p interpolation between the k-points): 64 s on 4 vCPUs (AMD EPYC)."]}}